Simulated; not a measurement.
{"fragment": "cyclo[CH2CH2CH2CHCH]", "formula": "C5H8", "face": "Ru(10-15)", "about": "Part of a network of reactions for the thermal atomic layer deposition of Ru on itself. The slab was cut from the crystal at rev-vdW-DF2's lattice (a = 2.711, c = 4.276 Å), and is 7.2 Å thick, with its lowest 50% of atoms held. It has narrow (0001) terraces, between steps of both close-packed sorts. In rev-vdW-DF2's tests of this slab with Cl, CO and an adatom, a finer k-mesh than the energies' moved an energy of adsorption by up to 0.01 eV (0.6%), a wider cell (where the site was the same) by 0.01 eV (0.6%), and more held layers by 0.13 eV (7.0%), where the percentages are of those energies' mean size.", "method": "Plane-wave PAW DFT. rev-vdW-DF2 made the structures and vibrations, from starts that learned potentials proposed, and r²SCAN+rVV10, optB88-vdW and RPBE are single points on those structures. optB88-vdW is close kin to rev-vdW-DF2, so their agreement shows little, and RPBE has no dispersion, so it binds large fragments too weakly. A star marks what is adsorbed. Each fragment is alone in its cell on a clean face, where a film that grows is crowded and rough. Energies are electronic, with no zero-point energy unless they say so. The slab is Ru80, with its lowest 40 atoms held, in a cell of 1.35 nm² by 25 Å, with a dipole correction. Its k-mesh is 2×2 shifted for structures and 3×3 for energies, which are extrapolated from a Gaussian smearing of 0.2 eV. Each energy had a search for lower electronic states. rev-vdW-DF2's also tested for a magnet, and the other methods have spin only where it found one. Free molecules and solids were relaxed in rev-vdW-DF2 too, in cells and meshes of their own, and each method has one cutoff for them and the slab. Atoms count as bonded within 1.22 times the sum of their covalent radii plus 0.1 Å, and hollows of different stacking aren't told apart. Wavenumbers are with the slab held still, so by the reduced mass the stretch of a bond to one of its atoms is too low, by up to about half where that atom is much the lighter.", "search": "The learned potential PET-MAD relaxed 112 starts, which were made by docking it at random sites. It then tried 96 changes to the lowest. Another learned potential relaxed 144 more starts. DFT relaxed 5 of the proposed structures.", "known_errors": ["Against 9 binding energies of H, O and small molecules on Ru, Rh and Ir, derived from measurements, the mean absolute error was 0.33 eV (29% of the mean size) in rev-vdW-DF2, 0.49 (43%) in r²SCAN+rVV10, 0.33 (29%) in optB88-vdW and 0.29 (25%) in RPBE. In rev-vdW-DF2, all of them were too strong. RPBE's error is mostly that of NH₃ and two alkanes, which it binds too weakly or not at all. In rev-vdW-DF2, 7 differences between them of over 0.2 eV (0.61 on average) were 25% off, and 100% had the right sign. So rev-vdW-DF2 missed our pass mark (0.2 eV and 25%, with differences under 50% off and 85% right in sign). Trends between faces are barely tested. No measured case had a halogen, a precursor or a large ligand, or was on Mo or a compound.", "A random 75 early fragments were searched again, about three times as hard and from another seed. In rev-vdW-DF2 that found a state over 0.1 eV lower (3% of a mean formation energy) in 6 of them, by at most 0.8 eV. The larger ones among them had had about 50 to 65 starts on PET-MAD, where later ones have 112."], "adsorption_energy_eV": {"reaction": "cyclo[CH2CH2CH2CHCH](g) → cyclo[CH2CH2CH2CHCH]*", "rev-vdW-DF2": -1.97, "r²SCAN+rVV10": -2.29, "optB88-vdW": -1.91, "RPBE": -0.83, "range": "1.46 eV, 83% of their mean size (0.38 eV without RPBE)", "signs": "agree"}, "formation_energy_eV": {"reaction": "5 CH4(g) → cyclo[CH2CH2CH2CHCH]* + 6 H2(g)", "rev-vdW-DF2": 2.84, "r²SCAN+rVV10": 3.13, "optB88-vdW": 2.89, "RPBE": 4.54, "range": "1.70 eV, 51% of their mean size (0.29 eV without RPBE)", "signs": "agree"}, "desorption": {"about": "Whole, by detailed balance with an ideal gas, assuming that every collision sticks with no barrier, on 15 sites a nm². It may react sooner. The adsorbate's atoms vibrate harmonically on a rigid slab, with imaginary modes and those under 50 cm⁻¹ raised to that, which understates the entropy of what is loosely bound.", "°C": [200, 300, 400], "rev-vdW-DF2_zero_point_change_on_adsorbing_eV": -0.03, "free_energy_of_adsorption_at_10_Pa_eV": {"rev-vdW-DF2": [-0.67, -0.4, -0.13], "r²SCAN+rVV10": [-0.99, -0.72, -0.45], "optB88-vdW": [-0.61, -0.34, -0.07], "RPBE": [0.47, 0.75, 1.02]}, "log10_rate_constant_per_s": {"rev-vdW-DF2": [-3.2, 0.4, 2.9], "r²SCAN+rVV10": [-6.6, -2.4, 0.6], "optB88-vdW": [-2.5, 1.0, 3.4], "RPBE": [9.0, 10.5, 11.5], "range": [15.6, 12.9, 10.9], "range_without_RPBE": [4.1, 3.4, 2.8]}}, "in_rev-vdW-DF2": {"bonded": "C to 1 Ru (×2); C to 2 Ru; H to 1 Ru", "bonds_to_the_slab_Å": {"C1–Ru(s)": [2.11], "C3–Ru(s)": [2.29, 2.4], "C5–Ru(s)": [2.45], "H6–Ru(s)": [1.95]}, "own_bonds_Å": {"C1–C3": 1.46, "C3–C5": 1.51, "C5–H6": 1.17, "C5–C8": 1.54, "C1–C11": 1.53, "C8–C11": 1.54}, "bader_charge_e": -0.19, "bader_charges_e": {"C1": -0.15, "C3": -0.2, "C5": -0.04, "C8": 0.04, "C11": 0.05}, "work_function_eV": {"clean": 4.87, "with_it": 4.29}, "d_band_centre_of_the_bonded_atoms_when_clean_eV": -1.32, "largest_move_of_a_slab_atom_Å": 0.07, "wavenumbers_cm-1": "55 78 117 164 202 271 336 447 581 680 773 779 826 867 883 911 927 987 1011 1046 1106 1147 1170 1225 1243 1264 1292 1305 1420 1429 1476 2276 2896 2921 2950 2986 3003 3009 3028", "poses_and_their_eV_above_it_on_the_structures_mesh": [["C to 1 Ru (×2); C to 2 Ru; H to 1 Ru", 0.0], ["C to 1 Ru (×4); H to 1 Ru (×2)", 0.0], ["C to 2 Ru; H to 1 Ru; C to 1 Ru", 0.03], ["C to 2 Ru; C to 1 Ru", 0.12], ["C to 2 Ru; C to 1 Ru (×2); H to 1 Ru", 0.18]], "structure_Å": "C1 0.00 0.00 1.95; H2 -0.77 -0.77 2.10; C3 -0.44 1.35 1.63; H4 -1.51 1.56 1.55; C5 0.48 2.35 2.32; H6 0.87 3.24 1.68; H7 -0.07 2.88 3.11; C8 1.68 1.52 2.81; H9 2.48 1.55 2.05; H10 2.10 1.92 3.74; C11 1.14 0.09 2.96; H12 1.92 -0.68 2.82; H13 0.71 -0.06 3.97; Ru(s) 0.54 -0.01 -0.10; Ru(s) 0.21 2.72 -0.08"}, "run_times": ["a search for a fragment's poses with the learned potential PET-MAD (93 atoms): 520 s on 16 vCPUs (AMD EPYC).", "relaxations with a learned potential, and not DFT (93 atoms): 36 s on one shared H100.", "rev-vdW-DF2 relaxation of a slab, 6 runs (80 to 93 atoms): 45 to 1,235 s each on 16 vCPUs (AMD EPYC, Intel Xeon).", "rev-vdW-DF2 single point on a slab, with a search for lower electronic states, 4 runs (80 to 93 atoms): 31 to 1,327 s each on 16 vCPUs (AMD EPYC, Intel Xeon).", "r²SCAN+rVV10 single point on a slab, with a search for lower electronic states, 2 runs (80 to 93 atoms): 170 to 342 s each on 16 vCPUs (AMD EPYC).", "optB88-vdW single point on a slab, with a search for lower electronic states, 2 runs (80 to 93 atoms): 45 to 164 s each on 16 vCPUs (AMD EPYC, Intel Xeon).", "RPBE single point on a slab, with a search for lower electronic states, 2 runs (80 to 93 atoms): 39 to 220 s each on 16 vCPUs (AMD EPYC, Intel Xeon).", "rev-vdW-DF2 force constants of an adsorbate by finite differences in the DFT code, 3 runs (93 atoms): 533 to 905 s each on 16 vCPUs (AMD EPYC, Intel Xeon)."]}